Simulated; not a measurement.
{"formula": "LaCu2Sb2", "space_group": "Cmcm", "property": "Bader charges", "method": {"name": "r²SCAN, with Bader's analysis of the density", "program": "our DFT code", "known_error": "In our tests on over 100 crystals, our DFT code's and VASP's mean charges of an element differed by 0.01 e in the median, and by about 0.3 e at most, in perchlorates, where our DFT code's match a calculation with all the electrons."}, "notes": ["Sites are numbered by element in the order of the structure's list, and are given only where an element's atoms differ by 0.05 e or more.", "A Bader charge is not an oxidation state: in a salt it's usually smaller, and in an alloy it also counts how the atoms share the space.", "Our own script averages the atoms' charges, and gives any maximum of the density on a bond between two like atoms of a non-metal or metalloid to those atoms.", "Electrons between the atoms, as in an electride, count as an atom's unless the density has a maximum there.", "The values leave out spin–orbit coupling."], "structure": {"cell": {"a": 4.383, "b": 23.453, "c": 4.365}, "sites": [["La", "4c", 0, 0.1392, 0.25], ["Cu", "4c", 0, 0.5268, 0.25], ["Cu", "4c", 0, 0.9739, 0.25], ["Sb", "4c", 0, 0.4089, 0.25], ["Sb", "4c", 0, 0.7501, 0.25]], "relaxed_in": "r²SCAN", "starting_structure": "a calculated one from the Alexandria database"}, "values": {"mean_charges_e": {"La": 1.51, "Cu": -0.07, "Sb": -0.68}, "charges_of_unlike_sites_e": {"Cu1": -0.04, "Cu2": -0.1, "Sb1": -0.76, "Sb2": -0.59}, "mean_basin_volumes_Å3": {"La": 22.8, "Cu": 14.1, "Sb": 30.5}}, "ground_state": {"method": "r²SCAN", "program": "our DFT code", "energy_above_hull_meV_per_atom": 53, "magnetic_order": "none"}, "run_times": {"this_property": ["Our DFT code, r²SCAN single point with Bader charges (10 atoms, 495 k-points): 14 s on 16 vCPUs (AMD EPYC)."]}}